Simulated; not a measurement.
{"formula": "Ti6FeAl2", "space_group": "P-62m", "property": "electric field gradients and quadrupole couplings", "method": {"name": "r²SCAN", "program": "dft", "known_error": "In our tests on 74 crystals, none a known magnet or with a U, 83 quadrupole couplings lay typically 10% from the measured ones, but small ones can be far off, and in four salts with nearly degenerate d orbitals Fe's Mössbauer splittings were mostly 1.6 to 3 times too large."}, "notes": ["The gradients are for atoms at rest. Vzz is the tensor's principal value of largest size. A coupling is the size of eQVzz/h, for the isotope's tabulated quadrupole moment Q (Stone, IAEA, INDC(NDS)-0833, 2021). A site's number counts its element's sites in the structure's order.", "The remaining notes are on the crystal's structure and ground state.", "r²SCAN puts the magnetic metals Cr, Fe and Co too low in energy beside many of their compounds, so one that has been made can seem unstable, most of all where that element is among its competing phases."], "caution": "Some of these results are doubtful; see the notes after them.", "structure": {"cell": {"a": 7.442, "c": 3.023}, "sites": [["Ti", "3f", 0.3867, 0, 0], ["Ti", "3g", 0.7476, 0, 0.5], ["Fe", "1a", 0, 0, 0], ["Al", "2d", "1/3", "2/3", 0.5]], "relaxed_in": "r²SCAN", "starting_structure": "a calculated one from the Alexandria database"}, "values": {"sites": {"Ti1": {"Vzz_1e21_V_per_m2": -4.73, "asymmetry": 0.58, "isotope": "49Ti", "quadrupole_coupling_size_MHz": 28.2, "highest_NQR_line_MHz": 5.84}, "Ti2": {"Vzz_1e21_V_per_m2": 1.07, "asymmetry": 0.15, "isotope": "49Ti", "quadrupole_coupling_size_MHz": 6.37, "highest_NQR_line_MHz": 1.36}, "Fe": {"Vzz_1e21_V_per_m2": 9.1, "asymmetry": 0.02}, "Al": {"Vzz_1e21_V_per_m2": 2.78, "asymmetry": 0.07, "Vzz_axis": "along c (towards a neighbouring Al)", "isotope": "27Al", "quadrupole_coupling_size_MHz": 9.86, "highest_NQR_line_MHz": 2.96}}}, "ground_state": {"method": "r²SCAN", "program": "dft", "energy_above_hull_meV_per_atom": 60, "magnetic_order": "antiferromagnetic", "kind_of_order_is_decided_in_this_method": false}, "notes_on_the_results": {"notes": ["By Löwdin's projections, Al's p orbital along the axis of Vzz holds 0.77 electrons, and the two across it 0.99 each on average. These counts move charge from anions to cations, so they compare only between sites with like neighbours, and to about 0.03 electron. In our tests such counts followed large changes of a gradient, but not always those of about 10%.", "At Ti1, Ti2 and Fe, a coarser mesh of k-points may change the gradient by up to a quarter, or by 0.04 × 10²¹ V/m² where it is small.", "The gradients are those of the magnetic state, whose order, uneven filling of the orbitals or slight distortion can give a site a gradient or an asymmetry that the structure's symmetry forbids. Where it makes a site's atoms differ, the largest is given. Vzz runs from −4.73 to −4.21 at Ti1 and from −0.58 to +1.07 at Ti2. An NQR line leaves out the hyperfine field of that order, which would split it.", "The remaining notes are on the crystal's structure and ground state.", "The magnetic order is undecided, since the lowest states are too close to rank with confidence. DFT often gives a metal weak moments that the real one lacks, so this one's may not be real.", "In its magnetic order, a distortion strains the crystal by up to 0.4% and shifts atoms by up to 0.04 Å, which is averaged out in the structure that is given."]}, "run_times": {"this_property": ["r²SCAN single point with electric field gradients, 2 runs (36 atoms, spin-polarised): 7.1 min (100 k-points) and 13 min (192 k-points) on 16 vCPUs (AMD EPYC).", "r²SCAN single point (36 atoms, 192 k-points, spin-polarised): 20 min on 16 vCPUs (AMD EPYC).", "Together these used 11 vCPU-hours."]}}